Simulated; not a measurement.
{"formula": "Ti2GeC", "space_group": "P6_3/mmc", "property": "relaxed structure and ground state", "method": {"name": "RPBE", "program": "dft", "in_general": "The crystal is relaxed with density functional theory in a plane-wave PAW code, using RPBE, a GGA functional, with spin. DFT starts from a learned potential's guess (PET-MAD or PET-OMat) where that lies near the starting structure, and from the starting structure too where the guess goes far. A few collinear magnetic orders are tried wherever a moment survives, and the relaxation keeps the starting symmetry unless such an order lowers it. All this is at 0 K, for perfectly ordered crystals, without zero-point energy, spin–orbit coupling, a Hubbard U or long-range dispersion forces."}, "structure": {"cell": {"a": 3.109, "c": 13.12}, "sites": [["Ti", "4f", "1/3", "2/3", 0.5884], ["Ge", "2c", "1/3", "2/3", 0.25], ["C", "2a", 0, 0, 0]], "relaxed_in": "RPBE", "starting_structure": "a calculated one from the Materials Project", "before_relaxation": {"space_group": "P6_3/mmc", "cell": {"a": 3.087, "c": 12.916}, "sites": [["Ti", "4f", "1/3", "2/3", 0.5893], ["Ge", "2c", "1/3", "2/3", 0.25], ["C", "2a", 0, 0, 0]]}}, "values": {"volume_Å3_per_atom": 13.73, "density_g_per_cm3": 5.45, "formation_energy_eV_per_atom": -0.777, "band_gap_eV": 0.0, "magnetic_order": "none"}, "notes_on_the_results": {"notes": ["Relaxed Ti₂GeC: space group P6_3/mmc, 8 atoms in the primitive cell, 13.73 Å³ per atom, 5.45 g/cm³", "Neighbours: Ti has 3 C at 2.14 Å, 3 Ge at 2.78 Å and 9 Ti (3 at 2.93 and 6 at 3.11 Å). Ge has 6 Ti at 2.78 Å and 6 Ge at 3.11 Å [anticuboctahedron]. C has 6 Ti at 2.14 Å [CTi₆ octahedron, angles 87 to 93°].", "Formation energy: −0.777 eV per atom, from hcp Ti (space group P6_3/mmc), Ge (space group Fd-3m) and graphite (space group P6_3/mmc).", "Magnetism: no moments. No lower state came from starting with parallel spins.", "Band gap (RPBE): none, so it is a metal. The density of states at the Fermi level, averaged over about 0.1 eV, is 0.44 per eV per atom."]}, "run_times": {"this_calculation": ["RPBE single point, 5 runs (8 atoms): from 5 s (363 k-points, light settings) to 9 s (1,024 k-points) on 4 vCPUs (AMD EPYC), summing to 35 s.", "RPBE relaxation, 2 runs (8 atoms): 8 s (432 k-points, 6 steps) and 20 s (1,024 k-points, 5 steps) on 4 vCPUs (AMD EPYC).", "RPBE single point with band energies (8 atoms, 507 k-points, bands at 164 k-points): 9 s on 4 vCPUs (AMD EPYC).", "Together these used 4.8 vCPU-minutes."]}}